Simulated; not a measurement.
{"step": "N2O* → N2* + O*", "covered_by": "acac*, 4 in the cell, or 2.5 a nm²", "abbreviations": {"acac": "acetylacetonate, C5H7O2"}, "face": "Ru(0001)", "about": "Part of a network of reactions for the thermal atomic layer deposition of Ru on itself. The slab was cut from the crystal at rev-vdW-DF2's lattice (a = 2.711, c = 4.276 Å), and is 6.4 Å thick, with its lowest 50% of atoms held. In rev-vdW-DF2's tests of this slab with Cl, CO and an adatom, a finer k-mesh than the energies' moved an energy of adsorption by up to 0.01 eV (0.5%), a wider cell (where the site was the same) by 0.01 eV (0.6%), and more held layers by 0.07 eV (3.3%), where the percentages are of those energies' mean size.", "method": "Plane-wave PAW DFT in our DFT code. rev-vdW-DF2 made the structures and vibrations, from starts that learned potentials proposed, and r²SCAN+rVV10, optB88-vdW and RPBE are single points on those structures. optB88-vdW is close kin to rev-vdW-DF2, so their agreement shows little. RPBE has no dispersion, so it binds large fragments too weakly, to the slab and to each other. A star marks what is adsorbed. Energies are electronic, with no zero-point energy unless they say so. PET-MAD ran with D3 dispersion. The slab is Ru100, with its lowest 50 atoms held, in a cell of 1.59 nm² by 25 Å, with a dipole correction. Its k-mesh is 2×2 shifted for structures and 3×3 shifted for energies, which are extrapolated from a Gaussian smearing of 0.2 eV. Each energy had a search for lower electronic states. rev-vdW-DF2's also tested for a magnet, and the other methods have spin only where it found one. In a bond or a structure the slab's atoms are marked (s) and the layer's (l), and z is from the slab's highest atom under the layer alone. Atoms count as bonded within 1.22 times the sum of their covalent radii plus 0.1 Å, and hollows of different stacking aren't told apart. Wavenumbers are with the slab held still, so by the reduced mass the stretch of a bond to one of its atoms is too low, by up to about half where that atom is much the lighter. The layer is held still too, so the stretch of a heavy atom's bond to one of its light atoms can be several times too low. The layer's copies are spectators, and whatever the equation names is added to them. Every structure has that same count, which stay whole on the slab but are arranged anew, and its energy is taken against the layer alone, as its own search arranged it, which needn't be the lowest way. What is added can squeeze the spectators into the rest of a small cell, which can cost more than on a wide face at this coverage. Only a metal atom that is added, bare or in a complex, may bond to spectators, and not if one of its ligands is their like. Any other bond to one counts as another species, and so as another step. Whether such a layer would form, or last at a process's temperature, isn't tested here. Each reactant and product is at its lowest found, in a cell of its own with the whole layer. But N2O* was sought by landing the free molecule, so a lower form may lie behind a barrier. A path may pass through such a form, and the values still count from the given one.", "the_layer_alone_in_rev-vdW-DF2": {"copies_by_their_bonds": {"C to 1 Ru (×2); O to 1 Ru (×2)": 2, "C to 1 Ru (×3); O to 1 Ru; O to 2 Ru": 1, "C to 1 Ru; H to 1 Ru (×2); O to 1 Ru (×2)": 1}}, "search": "The learned potential PET-MAD began 18 scans and 40 guesses with the bonds half made, tried tops in 112 further arrangements of the spectators, and refined the lowest. DFT tried 3 of its lowest paths, and a lower one may exist. Moves between sites, of the spectators too, are taken to be faster than the step.", "known_errors": ["Against 15 barriers of small molecules on Ru, Rh, Ir and NiAl, derived from measurements (three are those of functionals that match molecular beams, one of them RPBE), the mean absolute error was 0.41 eV (46% of the mean size) in rev-vdW-DF2, 0.50 (55%) in r²SCAN+rVV10, 0.35 (39%) in optB88-vdW and 0.16 (18%) in RPBE. On average rev-vdW-DF2 put the 7 from the gas 0.56 eV (77%) too low, the 5 splittings on the surface 0.29 eV (31%) too low and the 3 recombinations 0.28 eV (22%) too high. In rev-vdW-DF2, 29 differences between them of over 0.2 eV (0.87 on average) were 58% off, and 86% had the right sign. So rev-vdW-DF2 missed our pass mark (0.2 eV and 25%, with differences under 50% off and 85% right in sign). RPBE met it. Trends between faces are barely tested. No measured case had a halogen, a precursor or a large ligand, or was on Mo or a silicide.", "That check is of clean faces. Among spectators only two values were checked, water's binding among O on Ru and CO's barrier to burning among O on Rh (with 0.44 of a layer, against the measured 0.5), and the mean absolute error was 0.18 eV (20% of the mean size) in rev-vdW-DF2, 0.33 (37%) in r²SCAN+rVV10, 0.18 (21%) in optB88-vdW and 0.27 (30%) in RPBE. These are too few for a pass.", "A lower arrangement may exist. A fragment that is no step's reactant has seldom had such a start.", "Of 161 random states and tops on covered faces, a search twice as long from another seed found one lower by over 0.1 eV for 29 (18%), by 1.12 eV at most, and only a higher one for 25. It found one for 1 of the 2 that had none.", "In 14 random cases with no spin in the narrower cells, VASP's r²SCAN+rVV10 gave the saddles' heights over their two ends within 0.008 eV of this program's on average (1.0% of their mean size), and 0.04 eV at worst."], "outcome": "The top is a saddle that was converged on DFT's forces, with a negative curvature along its mode. DFT relaxations from its two sides gave the structures before and after it. Those could stop at 0.05 eV/Å, so either may be a shelf and no true minimum.", "top_above_the_reactants_eV": {"covered": {"r²SCAN+rVV10": 0.17, "optB88-vdW": 0.08}}, "top_above_the_free_molecule_eV": {"covered": {"rev-vdW-DF2": -1.24, "r²SCAN+rVV10": -1.49, "optB88-vdW": -1.33, "RPBE": -0.02, "range": "1.47 eV, 144% of their mean size (0.25 eV without RPBE)", "signs": "too near zero to tell"}, "clean": {"rev-vdW-DF2": -1.21, "r²SCAN+rVV10": -1.44, "optB88-vdW": -1.17}}, "top_above_the_products_eV": {"covered": {"rev-vdW-DF2": 2.76, "r²SCAN+rVV10": 2.74, "optB88-vdW": 2.82, "RPBE": 3.05, "range": "0.31 eV, 11% of their mean size (0.08 eV without RPBE)"}, "clean": {"rev-vdW-DF2": 2.87, "r²SCAN+rVV10": 3.02, "optB88-vdW": 2.99, "RPBE": 3.12}}, "reaction_energy_eV": {"covered": {"rev-vdW-DF2": -2.64, "r²SCAN+rVV10": -2.57, "optB88-vdW": -2.74, "signs": "agree"}}, "rise_of_the_top_from_the_clean_face_eV": {"rev-vdW-DF2": -0.04, "r²SCAN+rVV10": -0.05, "optB88-vdW": -0.16, "RPBE": 0.11, "range": "0.27 eV, of values near zero (0.12 eV without RPBE)", "signs": "differ, but only by RPBE's"}, "entrance": "PET-MAD pressed the molecule through the layer onto the slab and lifted it off in several ways, and DFT relaxed only the highest point of the lowest one or two, with the height of its centre held and springs that keep its bonds from stretching far, which can raise it. A point whose layer then moved by over 0.8 Å is passed over, so the easiest way in may be lower. It lay 2.2 Å from the slab, and at -0.08 eV against the free molecule in rev-vdW-DF2. So no clear barrier over the gas was seen, but the potential may hide one further in. The layer moved by up to 0.7 Å in that relaxation, so a point further in may lie higher.", "rates": {"about": "By transition-state theory, at kT/h over the highest in free energy of the top and the two sides, with no tunnelling, diffusion or count of equivalent paths. Where two fragments meet, a constant is per site, and is to be multiplied by both coverages. The adsorbate's atoms vibrate harmonically on a rigid slab, with imaginary modes and those under 50 cm⁻¹ raised to that, which understates the entropy of what is loosely bound. They leave out the layer's own vibrations and the entropy of its arrangements.", "°C": [200, 300, 400], "forward": {"rev-vdW-DF2_zero_point_change_to_the_top_eV": -0.04, "rev-vdW-DF2_prefactor_over_the_top_at_300_°C_per_s": "1.2e+13", "log10_rate_constant_per_s": {"rev-vdW-DF2": [12.1, 12.4, 12.5], "r²SCAN+rVV10": [11.6, 11.9, 12.1], "optB88-vdW": [12.5, 12.7, 12.8], "RPBE": [12.1, 12.3, 12.5], "range": [0.9, 0.8, 0.7], "range_without_RPBE": [0.9, 0.8, 0.7]}}, "backward": {"rev-vdW-DF2_zero_point_change_to_the_top_eV": -0.06, "rev-vdW-DF2_prefactor_over_the_top_at_300_°C_per_s": "3.1e+12", "log10_rate_constant_per_s": {"rev-vdW-DF2": [-16.2, -11.2, -7.7], "r²SCAN+rVV10": [-16.1, -11.1, -7.6], "optB88-vdW": [-16.9, -11.8, -8.2], "RPBE": [-19.4, -13.8, -9.9], "range": [3.3, 2.7, 2.3], "range_without_RPBE": [0.8, 0.7, 0.6]}}, "from_the_gas": {"about": "Of an ideal gas that is trapped at every collision, and then either leaves or takes this step, on 15 sites a nm². It assumes a free way to where the path begins, which may be a ready hole in the layer, so the real chance may be orders of magnitude lower.", "collisions_per_site_and_s_at_10_Pa": [12000.0, 11000.0, 10000.0], "log10_chance_per_collision_if_the_way_in_is_free": {"rev-vdW-DF2": [0.0, 0.0, 0.0], "r²SCAN+rVV10": [0.0, 0.0, 0.0], "optB88-vdW": [0.0, 0.0, 0.0], "RPBE": [-3.3, -3.3, -3.3], "range": [3.3, 3.3, 3.3], "range_without_RPBE": [0.0, 0.0, 0.0]}}}, "in_rev-vdW-DF2": {"apart": {"N2O*": "N to 3 Ru; N to 1 Ru; O to 1 Ru", "N2*": "N to 1 Ru", "O*": "O to 3 Ru"}, "along_the_path": {"before": {"parting_N2–O3_Å": 1.41, "bonded": "N to 3 Ru; N to 1 Ru; O to 1 Ru"}, "top": {"eV_against_the_top_on_the_structures_mesh": 0.0, "parting_N2–O3_Å": 1.69, "bonded": "N to 3 Ru; N to 1 Ru; O to 1 Ru"}, "after": {"eV_against_the_top_on_the_structures_mesh": -1.75, "parting_N2–O3_Å": 3.82, "bonded": "N to 3 Ru; N to 1 Ru; O to 3 Ru"}}, "at_the_top": {"bonds_to_the_slab_Å": {"N1–Ru(s)": [2.03, 2.11, 2.15], "N2–Ru(s)": [2.17], "O3–Ru(s)": [1.95]}, "own_bonds_Å": {"N1–N2": 1.28, "N2–O3": 1.69}, "bader_charge_e": -1.39, "bader_charges_e": {"N1": -0.58, "N2": -0.14, "O3": -0.67}, "work_function_eV": {"the_layer_alone": 3.63, "with_it": 3.5}, "wavenumbers_cm-1": "418i 142 205 282 364 396 493 588 1151", "to_the_nearest_spectators_Å": ["N2–H(l) 2.23", "O3–H(l) 2.39", "O3–H(l) 2.70"], "structure_Å": "N1 0.00 0.00 1.22; N2 -0.36 1.03 1.90; O3 -2.04 1.10 1.81; Ru(s) -1.28 -0.82 -0.13; Ru(s) 1.52 -0.74 -0.12; Ru(s) 0.15 1.62 -0.13; Ru(s) -2.53 1.58 -0.02; H(l) 0.67 2.84 2.70; H(l) -3.64 -0.62 2.30; H(l) -4.42 2.08 2.61"}}, "notes": ["Some of the clean face's values are from a cell of another width."], "run_times": ["a search for a fragment's layers with the learned potential PET-MAD (226 atoms): 8,138 s on 16 vCPUs (AMD EPYC).", "anneals by molecular dynamics, and relaxations with a learned potential, and not DFT (156 atoms): 108 s on one shared H100.", "relaxations with a learned potential, and not DFT (156 atoms): 3 s on one shared H100.", "rev-vdW-DF2 relaxation of a slab in our DFT code, 4 runs (156 atoms): 301 to 1,219 s each on 16 vCPUs (AMD EPYC).", "a run of our DFT code that needed more memory (156 atoms): 382 s on 16 vCPUs (AMD EPYC).", "rev-vdW-DF2 single point on a slab in our DFT code, with a search for lower electronic states (156 atoms): 546 s on 32 vCPUs (AMD EPYC).", "a search for a fragment's poses with the learned potential PET-MAD (103 atoms): 631 s on 16 vCPUs (AMD EPYC).", "a search for a step's saddles with the learned potential PET-MAD, 2 runs (103 to 159 atoms): 1,163 to 4,014 s each on 16 vCPUs (AMD EPYC, Intel Xeon).", "a search for a fragment's poses among spectators with the learned potential PET-MAD (159 atoms): 2,285 s on 16 vCPUs (Intel Xeon).", "rev-vdW-DF2 search for a saddle and its ends in our DFT code, with the learned potential PET-MAD choosing the steps (159 atoms): 4,522 s on 16 vCPUs (Intel Xeon).", "rev-vdW-DF2 single point on a slab in our DFT code, with a search for lower electronic states, 3 runs (156 to 159 atoms): 96 to 3,173 s each on 16 vCPUs (AMD EPYC, Intel Xeon).", "r²SCAN+rVV10 single point on a slab in our DFT code, with a search for lower electronic states, 2 runs (156 to 159 atoms): 575 to 631 s each on 16 vCPUs (AMD EPYC, Intel Xeon).", "optB88-vdW single point on a slab in our DFT code, with a search for lower electronic states, 2 runs (156 to 159 atoms): 141 to 174 s each on 16 vCPUs (AMD EPYC).", "RPBE single point on a slab in our DFT code, with a search for lower electronic states, 2 runs (156 to 159 atoms): 143 to 156 s each on 16 vCPUs (AMD EPYC, Intel Xeon).", "rev-vdW-DF2 force constants of an adsorbate by finite differences in our DFT code (159 atoms): 1,147 s on 16 vCPUs (Intel Xeon)."]}